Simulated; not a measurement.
{"material": "amorphous SiO₂/largely crystalline HfO₂ with an oxide layer of 50% Lu and 50% Nb, at 3.6×10¹⁴ cations/cm²", "family": "thinner and thicker dipole layers between amorphous silica and largely crystalline hafnia", "design": {"dopant": "Lu", "codopant": "Nb", "share": 50, "cations": 4}, "added_cations_1e14_per_cm2": {"Lu": 1.81, "Nb": 1.81}, "method": "Learned potentials made this structure. NEP89 quenched the two films, and PET-MAD relaxed them, and then, with every mass set to 25 u, melted the middle of the stack at 5000 K, held it at 3200 K for 4.5 ps, cooled it to 1400 K in 9 ps and then to 100 K, and relaxed it. r²SCAN at 500 eV (PAW, Γ point, dipole correction) then relaxed it for up to 12 steps, towards 0.12 eV/Å. Atoms tagged 0 stayed where the potentials put them, and those tagged 2 moved as one body. The undoped stacks' and crystalline oxides' values were calculated beforehand in the DFT code, with the same PAW files. A threshold shift is the vacuum step of a blank, which is the same stack with a layer of HfO₂, less this stack's. The blank's layer has as many cations as this one. What HSE06 adds to the blank is taken from a blank with eight. No cell was tested for whether bonds still join the silica to the hafnia.", "check_against_measurements": "At this dose the method failed its check. With La, Al and Y, mean shifts from the blank were 0.165 V off, where predicting no shift gives 0.166, though the three came out in the measured order. From the stack with no layer, which wasn't the check's zero, they were 0.05 V off. The measured values were interpolated or scaled from other doses, and the other elements and quantities are unchecked at this one. No measured shift was compared for Lu. No measured shift was compared for Nb.", "limits": "There is no silicon channel, gate metal or fixed charge, and the layer was put at the interface by hand. The potentials have no explicit long-range electrostatics. PET-MAD's energies favour large dipoles more than r²SCAN's do, so it probably exaggerates differences between layers. The slab's free faces can set its gap. The melt's height is fixed by an assumed volume for each oxide, which the added thickness mostly repeats.", "note": "This is one small glass. Its step scatters from glass to glass by 0.6 to 1.2 V, depending on the layer, so only the mean of many is a prediction. A state's shares are as the DFT code divides it among the atoms, and another division would give other shares.", "zero_of_the_shifts": "The blank only adds HfO₂ to HfO₂, which should shift nothing, yet its vacuum step lies 0.21 ± 0.05 V from that of the stack with no layer, for an unknown cause. So the zero of these shifts is unsure by about that much, and those from the blank were mostly more negative than the measured ones. This layer's mean shift is negative from the blank and positive from the stack with no layer, so the calculation doesn't show which way it moves a threshold.", "threshold_shift_of_all_cells_V": {"mean": -0.045, "standard_error": 0.076, "cells": 127, "mean_from_the_stack_with_no_layer": 0.175}, "r2SCAN": {"vacuum_step_hafnia_less_silica_eV": -1.231, "slab_gap_eV": 3.292, "highest_filled_state_shares": {"Si": 0.0, "O": 0.93, "Hf": 0.04, "Nb": 0.01, "Lu": 0.01}, "lowest_empty_state_shares": {"Si": 0.02, "O": 0.32, "Hf": 0.05, "Nb": 0.61, "Lu": 0.0}, "threshold_shift_V": 0.164, "largest_force_left_eV_per_angstrom": 0.065, "dopants": {"Lu": {"effective_coordination_number": 6.05, "oxygen_bond_angstrom": 2.254, "share_of_its_oxygens_on_Si": 0.54, "share_of_its_oxygens_on_Hf": 0.46}, "Nb": {"effective_coordination_number": 5.22, "oxygen_bond_angstrom": 1.955, "share_of_its_oxygens_on_Si": 0.3, "share_of_its_oxygens_on_Hf": 0.7}}, "Si_O_Si_bridges": 44, "oxygens_on_one_Si": 9, "O_O_bonds": 0}, "structure_from_the_learned_potentials": {"cell_angstrom": [10.5, 10.5, 28.0], "elements": "Si Si Si O O Si O Si O O O O O Si O Si O Si O O O Si O O Si O O O O O Si Si Si O Si Si O Si O O O O Si O Si O O O O O Si Si O O O Si Si O O O Si O O Si O O O O O O O O Hf O O O Hf O O O O O O O O O O O Hf Hf O O O O Hf O Hf Hf Hf Hf Hf O O O O Hf O Hf O Hf Hf O O O O Hf O O Hf O Hf Hf Hf O O Hf Hf O Hf Hf O O O O Hf O O O O O O O O O O O O O O O O O Nb Lu Nb Lu", "tags": "100000100111101010100010000011111100110000011010001111111110111101101000122212212212222111111221112121211212122211211122211221112212212111221221111111111111", "positions_angstrom": [[1.181, 9.731, 15.514], [4.351, 6.326, 9.04], [2.448, 8.462, 8.191], [2.838, 4.144, 6.351], [7.627, 9.33, 5.493], [5.653, 1.527, 7.94], [5.304, 0.547, 9.193], [7.677, 0.293, 6.187], [6.146, 0.677, 6.621], [1.182, 4.759, 12.95], [0.442, 7.105, 12.836], [4.244, 6.29, 10.628], [0.865, 0.538, 14.461], [7.079, 5.138, 6.293], [7.463, 9.574, 11.211], [1.261, 4.443, 6.6], [1.726, 5.683, 10.632], [0.442, 7.311, 6.541], [4.275, 8.966, 10.871], [1.574, 8.473, 6.807], [0.241, 3.421, 5.799], [9.214, 2.897, 6.116], [8.175, 7.486, 12.649], [8.537, 1.519, 5.457], [8.112, 7.9, 6.123], [5.745, 7.101, 8.881], [7.882, 7.853, 7.744], [10.353, 6.924, 7.992], [0.053, 3.706, 10.717], [9.841, 10.272, 12.135], [10.441, 7.822, 9.378], [8.953, 10.17, 10.762], [8.777, 6.445, 11.459], [10.025, 6.824, 10.544], [7.291, 6.694, 8.733], [4.309, 4.074, 7.029], [5.69, 7.598, 12.462], [6.974, 8.65, 12.444], [3.362, 9.729, 8.539], [4.557, 2.524, 7.342], [8.149, 4.062, 5.732], [8.451, 0.153, 7.605], [8.473, 1.536, 8.474], [9.534, 9.128, 9.676], [4.075, 10.264, 9.885], [7.405, 5.312, 7.885], [1.455, 8.358, 9.473], [3.285, 7.091, 8.105], [7.002, 2.208, 8.543], [9.685, 7.836, 5.689], [4.246, 7.528, 11.648], [10.302, 3.978, 12.321], [7.654, 6.423, 10.29], [10.223, 9.001, 14.584], [10.05, 2.916, 13.458], [9.979, 10.397, 13.748], [3.04, 2.316, 11.374], [8.884, 1.093, 9.997], [1.941, 2.172, 12.485], [4.376, 4.826, 8.464], [1.612, 6.224, 12.219], [9.06, 5.104, 12.305], [2.578, 3.255, 10.108], [1.332, 4.277, 9.85], [0.984, 4.418, 8.22], [3.302, 0.842, 10.755], [5.906, 4.622, 14.26], [9.368, 2.627, 7.714], [3.694, 1.7, 14.859], [7.318, 6.586, 5.559], [1.026, 5.926, 5.963], [5.529, 4.662, 6.104], [1.252, 10.222, 18.492], [3.69, 6.488, 20.721], [6.177, 1.242, 22.48], [3.69, 9.988, 20.723], [6.409, 6.618, 14.822], [6.22, 6.489, 20.523], [0.972, 6.484, 20.544], [5.0, 7.89, 15.264], [6.176, 4.74, 22.477], [3.378, 1.235, 22.541], [5.276, 10.418, 16.473], [8.617, 8.236, 22.543], [0.932, 4.735, 22.5], [6.177, 8.245, 22.473], [8.947, 2.982, 20.729], [8.17, 5.289, 15.135], [6.362, 10.116, 18.375], [3.698, 8.498, 16.587], [5.087, 8.215, 18.513], [10.036, 4.263, 18.851], [2.958, 6.604, 16.901], [6.219, 9.996, 20.519], [2.229, 6.486, 22.124], [5.745, 5.801, 16.544], [1.292, 6.803, 18.271], [8.408, 2.824, 18.572], [10.064, 1.233, 21.024], [7.058, 3.928, 16.049], [7.47, 9.987, 22.108], [2.344, 8.526, 18.377], [0.974, 9.987, 20.543], [2.152, 8.486, 15.25], [4.781, 5.064, 18.851], [2.229, 2.984, 22.123], [10.456, 6.91, 16.699], [10.062, 4.733, 21.026], [7.621, 8.034, 18.381], [7.47, 6.486, 22.11], [2.229, 9.986, 22.124], [8.946, 9.984, 20.727], [10.32, 8.309, 18.894], [4.874, 0.959, 18.775], [6.222, 2.985, 20.521], [1.17, 3.082, 18.506], [7.384, 4.575, 18.079], [7.54, 1.112, 18.892], [7.47, 2.983, 22.11], [3.377, 8.236, 22.54], [4.808, 4.738, 21.004], [3.702, 4.759, 17.163], [6.344, 6.387, 18.437], [0.974, 2.98, 20.541], [3.692, 2.987, 20.725], [9.082, 8.457, 17.125], [3.849, 1.473, 17.055], [7.997, 7.724, 15.515], [4.807, 8.24, 21.002], [4.809, 1.238, 21.004], [2.295, 3.075, 16.762], [0.933, 8.237, 22.501], [8.616, 4.733, 22.541], [3.274, 4.278, 14.64], [10.063, 8.236, 21.026], [2.117, 4.901, 18.548], [2.373, 1.383, 18.661], [0.13, 9.881, 16.828], [0.933, 1.237, 22.501], [8.619, 1.232, 22.542], [2.468, 10.438, 16.579], [8.947, 6.485, 20.732], [3.376, 4.737, 22.539], [8.433, 2.64, 16.625], [10.263, 1.474, 18.843], [8.663, 0.609, 14.335], [6.636, 9.585, 13.715], [5.009, 3.197, 16.677], [2.996, 7.076, 12.568], [6.402, 2.067, 14.827], [7.793, 10.137, 16.73], [4.381, 2.891, 12.188], [6.984, 0.322, 15.154], [9.772, 6.739, 14.588], [4.607, 3.161, 14.076], [1.53, 2.735, 14.385]]}, "structure_after_r2SCAN": {"cell_angstrom": [10.5, 10.5, 28.0], "elements": "Si Si Si O O Si O Si O O O O O Si O Si O Si O O O Si O O Si O O O O O Si Si Si O Si Si O Si O O O O Si O Si O O O O O Si Si O O O Si Si O O O Si O O Si O O O O O O O O Hf O O O Hf O O O O O O O O O O O Hf Hf O O O O Hf O Hf Hf Hf Hf Hf O O O O Hf O Hf O Hf Hf O O O O Hf O O Hf O Hf Hf Hf O O Hf Hf O Hf Hf O O O O Hf O O O O O O O O O O O O O O O O O Nb Lu Nb Lu", "tags": "100000100111101010100010000011111100110000011010001111111110111101101000122212212212222111111221112121211212122211211122211221112212212111221221111111111111", "positions_angstrom": [[1.078, 9.537, 15.304], [4.351, 6.326, 9.04], [2.448, 8.462, 8.191], [2.838, 4.144, 6.351], [7.627, 9.33, 5.493], [5.653, 1.527, 7.94], [5.28, 0.582, 9.211], [7.677, 0.293, 6.187], [6.146, 0.677, 6.621], [1.088, 4.895, 12.967], [0.394, 7.223, 12.63], [4.284, 6.302, 10.636], [0.88, 0.39, 14.286], [7.079, 5.138, 6.293], [7.413, 9.604, 11.143], [1.261, 4.443, 6.6], [1.778, 5.667, 10.614], [0.442, 7.311, 6.541], [4.305, 8.986, 10.865], [1.574, 8.473, 6.807], [0.241, 3.421, 5.799], [9.214, 2.897, 6.116], [8.193, 7.555, 12.55], [8.537, 1.519, 5.457], [8.112, 7.9, 6.123], [5.745, 7.101, 8.881], [7.882, 7.853, 7.744], [10.353, 6.924, 7.992], [0.037, 3.759, 10.71], [9.831, 10.254, 12.027], [10.445, 7.811, 9.363], [8.913, 10.156, 10.696], [8.778, 6.482, 11.402], [10.004, 6.715, 10.417], [7.291, 6.694, 8.733], [4.309, 4.074, 7.029], [5.703, 7.648, 12.484], [6.994, 8.734, 12.445], [3.362, 9.729, 8.539], [4.557, 2.524, 7.342], [8.149, 4.062, 5.732], [8.451, 0.153, 7.605], [8.473, 1.536, 8.474], [9.501, 9.086, 9.647], [4.058, 10.269, 9.879], [7.405, 5.312, 7.885], [1.453, 8.355, 9.474], [3.285, 7.091, 8.105], [7.002, 2.208, 8.543], [9.685, 7.836, 5.689], [4.26, 7.554, 11.641], [10.286, 4.04, 12.304], [7.615, 6.42, 10.288], [10.064, 8.93, 14.419], [10.024, 2.962, 13.421], [9.933, 10.354, 13.626], [3.011, 2.318, 11.213], [8.897, 1.097, 9.976], [1.946, 2.349, 12.368], [4.376, 4.826, 8.464], [1.592, 6.293, 12.162], [9.04, 5.17, 12.309], [2.53, 3.216, 9.944], [1.317, 4.29, 9.827], [0.984, 4.418, 8.22], [3.178, 0.793, 10.708], [5.687, 4.638, 13.992], [9.368, 2.627, 7.714], [3.587, 1.606, 14.592], [7.318, 6.586, 5.559], [1.026, 5.926, 5.963], [5.529, 4.662, 6.104], [1.128, 10.026, 18.272], [3.402, 6.286, 20.432], [5.89, 1.039, 22.191], [3.402, 9.785, 20.433], [6.241, 6.584, 14.598], [5.932, 6.286, 20.234], [0.685, 6.282, 20.255], [4.903, 7.882, 15.153], [5.889, 4.537, 22.188], [3.09, 1.032, 22.252], [5.388, 10.613, 16.21], [8.329, 8.033, 22.254], [0.644, 4.532, 22.211], [5.889, 8.042, 22.184], [8.659, 2.779, 20.44], [8.006, 5.142, 14.937], [6.221, 9.935, 18.107], [3.474, 8.21, 16.428], [4.844, 8.042, 18.211], [9.774, 4.034, 18.528], [2.697, 6.386, 16.647], [5.931, 9.792, 20.23], [1.941, 6.283, 21.834], [5.533, 5.657, 16.284], [1.044, 6.584, 18.03], [8.154, 2.601, 18.289], [9.777, 1.03, 20.734], [6.786, 3.856, 15.746], [7.182, 9.784, 21.819], [2.122, 8.283, 18.199], [0.686, 9.784, 20.254], [1.959, 8.242, 15.033], [4.548, 4.896, 18.564], [1.941, 2.781, 21.834], [10.282, 6.727, 16.441], [9.774, 4.53, 20.737], [7.389, 7.854, 18.112], [7.182, 6.283, 21.821], [1.941, 9.783, 21.835], [8.658, 9.781, 20.438], [10.08, 8.086, 18.638], [4.648, 0.718, 18.518], [5.934, 2.782, 20.232], [0.941, 2.868, 18.243], [7.188, 4.378, 17.797], [7.324, 0.923, 18.766], [7.182, 2.78, 21.82], [3.089, 8.033, 22.251], [4.52, 4.535, 20.715], [3.463, 4.556, 16.864], [6.133, 6.187, 18.166], [0.686, 2.777, 20.252], [3.405, 2.784, 20.436], [8.901, 8.301, 16.891], [3.734, 1.306, 16.794], [7.862, 7.565, 15.29], [4.519, 8.037, 20.713], [4.522, 1.035, 20.714], [2.098, 2.843, 16.511], [0.645, 8.034, 22.212], [8.328, 4.53, 22.252], [3.167, 4.186, 14.566], [9.775, 8.033, 20.736], [1.871, 4.679, 18.271], [2.164, 1.21, 18.422], [0.048, 9.707, 16.619], [0.646, 1.034, 22.211], [8.332, 1.029, 22.253], [2.439, 10.179, 16.369], [8.659, 6.282, 20.442], [3.088, 4.534, 22.249], [7.839, 2.187, 16.338], [10.007, 1.292, 18.529], [8.746, 0.726, 14.239], [6.754, 9.676, 13.713], [4.83, 3.046, 16.468], [2.989, 7.111, 12.534], [6.233, 2.155, 14.392], [7.764, 9.99, 16.577], [4.405, 2.872, 11.901], [7.068, 0.566, 15.117], [9.653, 6.615, 14.34], [4.483, 3.08, 13.805], [1.472, 2.628, 14.316]]}, "run_times": ["melt and quench of 2 cells with the learned potential PET-MAD, 64 runs (156 atoms): 2,317 to 8,830 s each on 4 vCPUs (AMD EPYC, Intel Xeon).", "r²SCAN relaxation, 128 runs (156 atoms): 82 to 700 s each on 16 vCPUs (AMD EPYC, Intel Xeon).", "HSE06 single point, 4 runs (156 atoms): 394 to 645 s each on 16 vCPUs (AMD EPYC, Intel Xeon)."]}